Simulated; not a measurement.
{"title": "On fluorinated α-Al₂O₃(0001), with 15.3 F per nm², one Al atom takes 2 hfac in exchange for the surface's halide", "sort": "ligand exchange", "process": "A model of a step in thermal atomic layer etching. Materials and reagents are varied systematically, so this pair needn't be a known or workable etch.", "surface": "fluorinated α-Al₂O₃(0001), with 15.3 F per nm². The reacting atom is one of the top Al atoms, chosen for its bonds to F. It starts with 3 O and 3 F as neighbours, of which no F is terminal.", "notation": "Each energy is that of its equation's right side less the left, so it's negative where energy is released. What isn't in square brackets is a gas. hfac is hexafluoroacetylacetonate.", "series": [{"series": "On fluorides and fluorinated surfaces, a metal atom takes 2 hfac in exchange for the surface's halide", "what_changes": "the surface", "here": "fluorinated α-Al₂O₃(0001), with 15.3 F per nm²"}, {"series": "On surfaces of Al₂O₃ that end in a halide, a metal atom takes 2 hfac in exchange for the surface's halide", "what_changes": "the face or the site", "here": "fluorinated α-Al₂O₃(0001), with 15.3 F per nm²"}, {"series": "On fluorinated α-Al₂O₃(0001), with 15.3 F per nm², one Al atom takes 2 of an anionic ligand in exchange for the surface's halide", "what_changes": "the ligand", "here": "hfac"}, {"series": "On fluorinated α-Al₂O₃(0001), with 15.3 F per nm², one Al atom takes one hfac after another", "what_changes": "their number", "here": 2}], "method": {"slab": "The slab was cut from the bulk crystal, with 4 Al–O₃–Al layers, of which the lowest is held. Each outer Al and its three O were replaced by three F. Its back has the same ending, which is held too. For this record DFT relaxed all but the 28 held atoms of the slab's 126 (Al₄₂O₄₂F₄₂), in a periodic cell of 12.58 by 12.58 Å at 120° (1.37 nm²) that is 25 Å high.", "dft": "Plane-wave PAW DFT in our DFT code, with a cutoff of 570 eV (around which the plane waves fade out), the Γ point alone, Gaussian smearing of 0.02 eV and a dipole correction. Each gas is one molecule in a box, at the same cutoff. Structures were converged on r²SCAN+rVV10's own forces, to 0.03 eV/Å unless a doubt says otherwise, by our optimiser, in which a learned potential only chooses the next point. Each energy is then a single point with a search for lower electronic states, magnetic ones included. The values in HSE06-D3(BJ), rev-vdW-DF2, RPBE and ωB97M-V are such single points on r²SCAN+rVV10's structures, and not those methods' own minima or saddles. RPBE has no dispersion term, so can put a state that dispersion binds, as it does a large adsorbed molecule, far too high.", "search": "Each changed surface was searched with the potential PET-MAD-S 1.6, learned from r²SCAN without spin, with D3(BJ) added, in 144 to 480 relaxations from random starts, short hot dynamics, ligands placed anew and hops of anions. Only forms in which every ligand is whole and bonded to the reacting atom, and no other metal atom has moved by over 1.6 Å, were counted. Those counts include a deeper search, from new starts and with more moves of anions, for the surface with 2 hfac on its Al atom and 2 F fewer and the surface without its Al atom and 3 F. The vacancy was also searched without the limit on moves, which gained 0.1 eV at most. More starts were then made from these states' forms and their relatives' (with other ligands, or more or fewer, on this slab or a like one), and most were first relaxed and ranked with a second learned potential. Such a start led DFT to the given form of [the surface with 1 hfac on its Al atom and 1 F fewer]. This record's counts and times leave out that ranking, and the starts that weren't kept. Molecules' shapes and spins were searched with the learned potential OrbMol-v2. DFT relaxed the lowest one or few of each, and its own lowest is given. A lower form may exist."}, "known_errors": ["This sort missed our check against the temperatures at which chlorosilanes and TiCl₄ begin to etch fluoride powders, which tests only an order. Over 17 cases, the energy of an atom's whole removal from one flat face in r²SCAN+rVV10 put 28 of 38 like pairs (74%) in the measured order, where the mark was 75% and chance gives 50%. Those cases rest on seven slabs, and no other ligand or sort of surface was tested.", "A search with twice the effort and another seed led DFT to a form of one of the changed surfaces over 0.1 eV lower in 11 of 46 repeated cases (by up to 1.33 eV). Those repeats were made without any deeper search. On halides, slabs with 1.5 to 2.1 times the atoms changed 12 cases' energies by 0.076 eV on average (2.1% of their mean size), and by at most 0.22. VASP, on the same structures and where it found the same total moments, changed 26 cases' energies by 0.035 eV on average (1.3% of their mean size), and by at most 0.18. A finer k-mesh changed 24 cases' energies by 0.007 eV on average (0.2% of their mean size), and by at most 0.08.", "With two or more ligands on the atom, one search alone can miss a far lower form. ", "Molecules and crystals passed our check of the changes between like cases, against measured or tabulated enthalpies, which include the vibrations that these energies lack. r²SCAN+rVV10's mean errors, with their shares of the enthalpies' mean size, were 0.17 eV (5%) for 19 sublimations of halides, 0.10 eV (9%) for 13 gaseous dimers and adducts, 0.31 eV (33%) for 9 gas reactions that each exchange two to four F for Cl (half of it from InF₃ alone) and 0.33 eV (35%) for 4 reactions that form gaseous acetylacetonates. In the first two groups its values mostly lie above the enthalpies. On r²SCAN+rVV10's structures the four shares were 4, 8, 50 and 52% in HSE06-D3(BJ); 11, 10, 39 and 46% in rev-vdW-DF2; 43, 42, 41 and 53% in RPBE; 4, 5, 35 and 24% in ωB97M-V.", "Energies are electronic ones, extrapolated to no smearing, with no zero-point, thermal or entropy terms and no spin–orbit coupling. They hold for this slab and coverage, and the slab's size wasn't varied for this case.", "These are differences between minima. No barrier was calculated, nor any decomposition of the ligands, and each gas is the one written molecule, though some would condense or form larger ones."], "doubts": ["Its metal atoms are sixfold, under a closed layer of bridging F, so it's probably far less reactive than a rough fluorinated surface."], "values": [{"quantity": "energy to take up the last ligand from its acid", "definition": "[the surface with 1 hfac on its Al atom and 1 F fewer] + Hhfac → [the surface with 2 hfac on its Al atom and 2 F fewer] + HF", "eV": {"r²SCAN+rVV10": 0.46, "HSE06-D3(BJ)": 0.52, "rev-vdW-DF2": 0.21, "RPBE": 0.15, "ωB97M-V": 0.49}, "agreement": "The 4 methods with dispersion agree on the sign, and span 0.31 eV, or 67% of r²SCAN+rVV10's value. RPBE, without dispersion, has the same sign as r²SCAN+rVV10."}, {"quantity": "energy for the atom to leave with its ligands", "definition": "[the surface with 2 hfac on its Al atom and 2 F fewer] → [the surface without its Al atom and 3 F] + AlF(hfac)₂", "eV": {"r²SCAN+rVV10": 1.88, "HSE06-D3(BJ)": 1.72, "rev-vdW-DF2": 1.46, "RPBE": -0.44, "ωB97M-V": 1.91}, "agreement": "The 4 methods with dispersion agree on the sign, and span 0.45 eV, or 24% of r²SCAN+rVV10's value. RPBE, without dispersion, has the opposite sign to r²SCAN+rVV10."}, {"quantity": "energy for the atom to leave as its plain halide", "definition": "[the starting surface] → [the surface without its Al atom and 3 F] + AlF₃", "eV": {"r²SCAN+rVV10": 4.86, "HSE06-D3(BJ)": 4.6, "rev-vdW-DF2": 4.01, "RPBE": 2.45, "ωB97M-V": 4.67}, "agreement": "The 4 methods with dispersion agree on the sign, and span 0.85 eV, or 17% of r²SCAN+rVV10's value. RPBE, without dispersion, has the same sign as r²SCAN+rVV10."}, {"quantity": "energy of the whole removal from this site", "definition": "[the starting surface] + 2 Hhfac → [the surface without its Al atom and 3 F] + AlF(hfac)₂ + 2 HF", "eV": {"r²SCAN+rVV10": 3.79, "HSE06-D3(BJ)": 3.57, "rev-vdW-DF2": 3.18, "RPBE": 1.99, "ωB97M-V": 3.59}, "agreement": "The 4 methods with dispersion agree on the sign, and span 0.61 eV, or 16% of r²SCAN+rVV10's value. RPBE, without dispersion, has the same sign as r²SCAN+rVV10."}], "notes": ["In the search for the surface with 1 hfac on its Al atom and 1 F fewer, the learned potential met a form 0.18 eV below the given one, in which a ligand broke up or bonded to another atom than a metal's, and which DFT didn't calculate. That form was passed over, so the state may be metastable.", "With 2 hfac, the Al atom has moved 3.1 Å from its site, and is already partly removed."], "states": {"about": "All of these are r²SCAN+rVV10's, unless a key names another method. An atom's number is its place in the cell, and a bonded neighbour is any atom within about 1.3 times the sum of the covalent radii. A slab's gap and edges are those of the whole thin slab at its k-points, surface states and underside included, so they aren't the material's own. Where a molecule has no bound empty level, its LUMO is a state of its box. The dipole is the whole cell's, and is positive where its positive end is on top. Numbers differ from state to state. Positions are those of the reacting atom, its ligands and their bonded neighbours, or of the atoms around a vacancy, with the vacuum along +z.", "each": [{"state": "the starting surface", "formula": "Al₄₂O₄₂F₄₂", "bonded_neighbours_Å": {"Al104": "F113 1.76, F116 1.76, F120 1.76, O79 1.92, O74 1.92, O73 1.92"}, "bonds_that_tie_it_to_the_surface_Å": {"Al104": [1.76, 1.76, 1.76, 1.92, 1.92, 1.92]}, "bader_charges_e": {"Al104": 2.62}, "gap_eV": {"r²SCAN+rVV10": 7.71, "HSE06-D3(BJ)": 8.7}, "band_edges_from_the_vacuum_eV": {"r²SCAN+rVV10": {"highest_filled": -9.32, "lowest_empty": -1.61}, "HSE06-D3(BJ)": {"highest_filled": -10.19, "lowest_empty": -1.5}}, "dipole_e_Å": -0.04, "positions_Å": "O73 1.11 0.96 10.24; O74 0.28 -1.44 10.24; O79 -1.39 0.48 10.24; Al104 0.00 0.00 11.48; F113 1.52 -0.31 12.31; F116 -1.03 -1.15 12.31; F120 -0.49 1.47 12.31"}, {"state": "the surface with 1 hfac on its Al atom and 1 F fewer", "formula": "Al₄₂C₅HO₄₄F₄₇", "other_starts_relaxed_by_dft_lie_higher_by_eV": [0.22, 0.56, 0.57, 0.58], "bonded_neighbours_Å": {"Al104": "F113 1.76, F119 1.76, O138 1.82, O74 1.92, O79 1.93, O73 1.94"}, "bonds_that_tie_it_to_the_surface_Å": {"Al104": [1.76, 1.76, 1.92, 1.93, 1.94]}, "ligands'_bonds_to_metal_atoms_Å": ["hfac: O138–Al96 1.95, O138–Al104 1.82"], "rise_from_its_starting_place_Å": 0.04, "bader_charges_e": {"Al104": 2.62, "O126": -1.1, "O138": -1.44, "sum over the ligands": -0.86}, "gap_eV": {"r²SCAN+rVV10": 3.43, "HSE06-D3(BJ)": 4.87}, "dipole_e_Å": -0.52}, {"state": "the surface with 2 hfac on its Al atom and 2 F fewer", "formula": "Al₄₂C₁₀H₂O₄₆F₅₂", "other_starts_relaxed_by_dft_lie_higher_by_eV": [0.03, 0.08], "bonded_neighbours_Å": {"Al104": "F118 1.73, O139 1.84, O125 1.85, O137 1.85, O151 1.86"}, "bonds_that_tie_it_to_the_surface_Å": {"Al104": [1.73]}, "ligands'_bonds_to_metal_atoms_Å": ["hfac: O125–Al104 1.85, O137–Al104 1.85", "hfac: O139–Al104 1.84, O151–Al104 1.86"], "rise_from_its_starting_place_Å": 2.77, "bader_charges_e": {"Al104": 2.62, "O125": -1.31, "O137": -1.3, "O139": -1.31, "O151": -1.31, "sum over the ligands": -1.7}, "gap_eV": {"r²SCAN+rVV10": 3.22, "HSE06-D3(BJ)": 4.15}, "band_edges_from_the_vacuum_eV": {"r²SCAN+rVV10": {"highest_filled": -7.57, "lowest_empty": -4.35}, "HSE06-D3(BJ)": {"highest_filled": -8.15, "lowest_empty": -4.0}}, "dipole_e_Å": 0.84, "positions_Å": "Al104 -0.53 1.26 14.24; F118 -0.51 1.43 12.53; O125 0.74 -0.05 14.53; C126 1.93 0.04 14.96; C127 2.61 -1.31 15.27; F128 3.92 -1.28 14.97; F129 2.03 -2.31 14.62; F130 2.50 -1.54 16.59; C131 2.60 1.21 15.25; C132 1.91 2.41 15.11; C133 2.63 3.72 15.47; F134 2.68 3.82 16.82; F135 3.89 3.71 15.02; F136 2.01 4.78 15.00; O137 0.70 2.53 14.76; H138 3.63 1.20 15.57; O139 -1.77 2.46 14.86; C140 -3.00 2.30 15.14; C141 -3.73 3.60 15.51; F142 -3.42 4.57 14.66; F143 -3.35 3.97 16.74; F144 -5.05 3.43 15.52; C145 -3.66 1.09 15.22; C146 -2.93 -0.07 14.99; C147 -3.58 -1.42 15.35; F148 -3.44 -1.59 16.69; F149 -2.99 -2.44 14.75; F150 -4.88 -1.42 15.08; O151 -1.73 -0.12 14.60; H152 -4.70 1.04 15.49"}, {"state": "Hhfac", "formula": "C₅H₂O₂F₆", "bonded_neighbours_Å": {"H1": "O14 1.01"}, "bader_charges_e": {"H1": 0.65, "O14": -1.16}}, {"state": "HF", "formula": "HF", "bonded_neighbours_Å": {"H1": "F2 0.92"}, "bader_charges_e": {"H1": 0.72, "F2": -0.72}}, {"state": "the surface without its Al atom and 3 F", "formula": "Al₄₁O₄₂F₃₉", "bonded_neighbours_Å": {"O74": "Al96 1.75, Al70 1.79, Al62 1.88", "O79": "Al92 1.75, Al69 1.79, Al62 1.88", "O73": "Al95 1.75, Al67 1.79, Al62 1.88", "Al96": "O74 1.75, O78 1.82, O83 1.86, F112 1.85, F118 1.86", "Al92": "O79 1.75, O76 1.82, O82 1.86, F106 1.85, F116 1.86", "Al95": "O73 1.75, O81 1.82, O88 1.86, F115 1.85, F111 1.86", "F116": "Al103 1.78, Al92 1.86", "F111": "Al99 1.78, Al95 1.86"}, "gap_eV": {"r²SCAN+rVV10": 6.72, "HSE06-D3(BJ)": 7.78}, "dipole_e_Å": 0.28, "positions_Å": "O73 7.45 11.89 10.23; O74 6.58 9.39 10.23; O79 4.84 11.39 10.23; Al92 4.46 12.93 10.98; Al95 8.96 11.46 10.98; Al96 5.44 8.29 10.98; F111 8.82 12.80 12.26; F116 3.37 12.13 12.26"}, {"state": "AlF(hfac)₂", "formula": "AlC₁₀H₂O₄F₁₃", "bonded_neighbours_Å": {"Al1": "F2 1.65, O29 1.83, O3 1.83, O17 1.89, O15 1.89"}, "bader_charges_e": {"Al1": 2.61, "F2": -0.87, "O3": -1.32, "O15": -1.28, "O17": -1.28, "O29": -1.32}, "homo_lumo_gap_eV": {"r²SCAN+rVV10": 3.45, "HSE06-D3(BJ)": 4.32}, "positions_Å": "Al1 11.35 9.92 8.15; F2 12.00 9.76 6.64; O3 10.23 11.32 8.51; C4 8.98 11.44 8.32; C5 8.45 12.84 8.65; F6 8.69 13.12 9.94; F7 9.07 13.75 7.91; F8 7.14 12.94 8.43; C9 8.12 10.45 7.88; C10 8.64 9.18 7.64; C11 7.70 8.03 7.22; F12 6.45 8.46 7.03; F13 8.14 7.48 6.09; F14 7.68 7.09 8.17; O15 9.84 8.84 7.77; H16 7.07 10.66 7.75; O17 12.74 11.03 8.80; C18 13.62 10.76 9.65; C19 14.66 11.88 9.84; F20 15.24 12.18 8.68; F21 15.62 11.53 10.71; F22 14.05 12.97 10.31; C23 13.72 9.58 10.40; C24 12.73 8.63 10.24; C25 12.75 7.35 11.08; F26 13.80 7.31 11.91; F27 11.64 7.28 11.82; F28 12.80 6.27 10.29; O29 11.75 8.68 9.43; H30 14.51 9.44 11.11"}, {"state": "AlF₃", "formula": "AlF₃", "bonded_neighbours_Å": {"Al1": "F4 1.63, F3 1.63, F2 1.63"}, "bader_charges_e": {"Al1": 2.6, "F4": -0.87}}]}, "run_times": ["r²SCAN+rVV10 relaxation in our DFT code, with the learned potential PET-MAD choosing the steps, 11 runs (122 to 152 atoms): 31 to 174 s each on 16 vCPUs (AMD EPYC, AMD EPYC 9755, Intel Xeon).", "r²SCAN+rVV10 single point in our DFT code, with a search for lower electronic states, 11 runs (122 to 152 atoms): 44 to 171 s each on 16 vCPUs (AMD EPYC, AMD EPYC 9755, Intel Xeon).", "search for low forms with the learned potential PET-MAD and D3(BJ), 7 runs (122 to 152 atoms): 1,740 to 4,396 s each on 16 vCPUs (AMD EPYC, Intel Xeon).", "search for low forms with the learned potential PET-MAD and D3(BJ) (126 atoms): 1,660 s on 32 vCPUs (Intel Xeon).", "rev-vdW-DF2 single point in our DFT code, with a search for lower electronic states, 5 runs (122 to 152 atoms): 33 to 88 s each on 16 vCPUs (AMD EPYC, AMD EPYC 9755, Intel Xeon).", "RPBE single point in our DFT code, with a search for lower electronic states, 5 runs (122 to 152 atoms): 27 to 63 s each on 16 vCPUs (AMD EPYC, AMD EPYC 9755).", "HSE06-D3(BJ) single point in our DFT code, with a search for lower electronic states, 4 runs (122 to 152 atoms): 11 to 19 s each on one H200.", "ωB97M-V single point in our DFT code, with a search for lower electronic states, 4 runs (122 to 152 atoms): 24 to 26 s each on one H200.", "HSE06-D3(BJ) single point in our DFT code, with a search for lower electronic states (139 atoms): 16 s on one H100.", "ωB97M-V single point in our DFT code, with a search for lower electronic states (139 atoms): 35 s on one H100.", "search for a molecule's low forms with the learned potential OrbMol-v2, 4 runs (2 to 30 atoms): 16 to 238 s each on 8 vCPUs (AMD EPYC).", "r²SCAN+rVV10 relaxation of a molecule in our DFT code, with the learned potential OrbMol-v2 choosing the steps, 4 runs (2 to 30 atoms): 12 to 60 s each on 16 vCPUs (AMD EPYC).", "r²SCAN+rVV10 single point of a molecule in our DFT code, with a search for lower electronic states, 2 runs (15 to 30 atoms): 29 to 62 s each on 16 vCPUs (AMD EPYC).", "rev-vdW-DF2 single point of a molecule in our DFT code, with a search for lower electronic states, 2 runs (15 to 30 atoms): 20 to 34 s each on 16 vCPUs (AMD EPYC).", "RPBE single point of a molecule in our DFT code, with a search for lower electronic states, 2 runs (15 to 30 atoms): 13 to 21 s each on 16 vCPUs (AMD EPYC).", "HSE06-D3(BJ) single point of a molecule in our DFT code, with a search for lower electronic states (15 atoms): 19 s on one H200.", "ωB97M-V single point of a molecule in our DFT code, with a search for lower electronic states, 2 runs (15 to 30 atoms): 22 to 29 s each on one H200.", "r²SCAN+rVV10 single point of a molecule in our DFT code, with a search for lower electronic states, 2 runs (2 to 4 atoms): 29 to 32 s each on 8 vCPUs (AMD EPYC).", "rev-vdW-DF2 single point of a molecule in our DFT code, with a search for lower electronic states, 2 runs (2 to 4 atoms): 18 s each on 8 vCPUs (AMD EPYC).", "RPBE single point of a molecule in our DFT code, with a search for lower electronic states, 2 runs (2 to 4 atoms): 9 to 10 s each on 8 vCPUs (AMD EPYC).", "HSE06-D3(BJ) single point of a molecule in our DFT code, with a search for lower electronic states, 2 runs (2 to 4 atoms): 19 to 20 s each on 8 vCPUs (AMD EPYC).", "ωB97M-V single point of a molecule in our DFT code, with a search for lower electronic states, 2 runs (2 to 4 atoms): 63 to 66 s each on 8 vCPUs (AMD EPYC).", "HSE06-D3(BJ) single point of a molecule in our DFT code, with a search for lower electronic states (30 atoms): 20 s on one H100."]}